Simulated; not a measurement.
{"material": "amorphous Ti₈₃Pb₁₇ oxide", "nominal_atomic_percent": {"O": 64.66, "Pb": 6.01, "Ti": 29.33}, "how_its_cells_were_made": "The learned potential PET-MAD-S 1.6 cooled 6 melts of about 99 atoms (starting temperature 2900 to 3500 K) at 65 to 77 K/ps, with its pressure corrected to DFT's, to 45% of their starting temperature, and then to 300 K in a few ps. VASP, in r²SCAN+rVV10 without spin, then relaxed each glass's atoms and volume at 0 K. Springs kept the hot anions from pairing. So fast a quench leaves more disorder than a real glass has, and the composition may really crystallise or unmix.", "cell": "Number 4 of 6. One cell's values scatter about the glass's.", "atoms_in_the_cell": {"O": 64, "Pb": 6, "Ti": 29}, "structure": {"method": "A learned potential's quench, last relaxed in r²SCAN+rVV10 by our DFT code.", "cubic_cell_side_angstrom": 10.648, "positions_angstrom": {"O": [[9.51, 0.88, 9.99], [5.97, 7.8, 0.95], [7.69, 9.28, 0.12], [1.15, 6.82, 5.73], [0.39, 9.44, 9.41], [0.77, 9.48, 5.65], [6.58, 7.42, 8.74], [10.03, 0.32, 7.3], [3.93, 0.77, 4.63], [6.57, 3.56, 6.13], [6.99, 0.48, 5.94], [3.43, 0.78, 1.93], [3.07, 6.19, 9.08], [4.71, 5.58, 2.46], [1.86, 8.12, 7.94], [9.43, 2.8, 6.43], [0.22, 7.74, 3.35], [3.03, 4.9, 6.28], [5.07, 10.08, 6.95], [7.81, 0.43, 1.54], [4.06, 7.21, 6.92], [2.25, 2.04, 6.29], [7.54, 5.45, 1.56], [3.66, 1.01, 9.56], [0.84, 6.96, 10.39], [3.13, 7.67, 1.07], [0.09, 10.5, 1.6], [5.14, 5.43, 10.24], [10.12, 4.79, 1.07], [6.28, 8.41, 5.22], [3.26, 3.5, 8.38], [10.41, 3.17, 2.89], [1.26, 1.87, 0.92], [8.0, 2.73, 3.99], [5.35, 5.09, 7.61], [3.1, 7.13, 3.95], [3.27, 9.19, 5.46], [7.81, 1.78, 8.4], [4.23, 8.5, 9.17], [1.79, 5.11, 2.51], [9.41, 8.2, 7.43], [7.96, 8.4, 2.79], [2.3, 2.71, 3.06], [4.41, 3.46, 4.75], [1.59, 4.35, 10.49], [0.99, 1.67, 8.92], [9.73, 3.59, 9.2], [0.72, 5.38, 8.05], [8.04, 2.95, 1.37], [3.92, 3.23, 0.5], [4.95, 9.13, 3.03], [5.16, 10.13, 0.64], [4.83, 1.98, 7.32], [2.23, 9.79, 0.24], [2.18, 9.65, 3.08], [6.26, 1.75, 10.42], [5.46, 2.32, 2.34], [6.63, 0.14, 3.56], [2.36, 10.52, 7.43], [6.62, 10.26, 8.91], [8.72, 5.14, 4.12], [8.25, 5.62, 6.77], [0.95, 0.99, 4.3], [9.01, 6.2, 9.53]], "Pb": [[9.79, 8.21, 1.22], [5.1, 6.44, 4.98], [9.21, 0.71, 5.09], [8.91, 7.38, 4.69], [1.24, 3.74, 5.01], [7.4, 3.8, 9.87]], "Ti": [[3.59, 9.47, 1.82], [3.05, 6.34, 2.36], [5.53, 9.96, 4.94], [2.07, 8.14, 9.92], [6.76, 9.46, 2.08], [0.0, 5.22, 9.72], [4.89, 6.53, 8.53], [0.66, 0.37, 10.53], [6.29, 0.88, 7.5], [1.49, 0.75, 2.55], [5.92, 8.9, 9.98], [8.17, 3.98, 5.63], [2.09, 6.22, 7.18], [2.26, 0.29, 5.5], [1.02, 3.66, 1.64], [8.3, 6.87, 8.06], [3.32, 4.41, 9.91], [9.7, 2.0, 8.26], [4.61, 3.67, 6.6], [7.17, 1.82, 2.65], [0.2, 9.32, 7.55], [4.53, 1.49, 0.4], [1.53, 8.15, 4.49], [5.93, 6.03, 1.17], [2.64, 1.69, 8.16], [8.91, 4.22, 2.41], [4.02, 2.23, 3.5], [7.73, 0.5, 10.27], [3.61, 9.06, 7.29]]}}, "density": {"method": "The volume that VASP's r²SCAN+rVV10 gave after the learned potential's quench.", "known_error": "It was 4% from the measured density (root mean square) in 45 oxide glasses and dense films.", "g_per_cm3": 5.03}, "thermal_conductivity": {"method": "Calculated by the harmonic theory of Allen and Feldman, in r²SCAN+rVV10 without spin, by our plane-wave PAW DFT code. That relaxed the cell's atoms again at its volume, to 0.003 eV/Å, and found its force constants by perturbation theory, at 500 eV and Γ. They were interpolated to 4×4×4 wavevectors, with the long-ranged forces of the Born charges. A mode's diffusivity sums its couplings to the others by the heat flux, and we gave that sum's delta function a Gaussian's standard deviation of 1.1 meV, which is four spacings of the lower half of the modes. The modes have Bose–Einstein statistics, and the structure is frozen at every temperature. Anharmonicity, the long free paths of sound waves, any electrons' heat and a film's interfaces are left out.", "known_error": "It usually reads low, and it failed its check on films. For about 55 bulk oxide glasses at room temperature, it gave a median 0.8 of the measured value, and 0.65 to 1.1 for eight in ten. About a quarter of those were measured as diffusivities, which we multiplied by our own heat capacities. For 19 oxide and nitride films the median was 0.8 too, but that range was 0.5 to 1.6, and it predicted the changes between one laboratory's films no better than assuming none. In–Zn and In–Ga–Zn oxides read 0.45 to 0.75, and no oxide of Hf or Zr could be checked. Other temperatures are nearly unchecked, and the cold values can be much lower still, as Si₃N₄'s was at 100 K.", "at_300_k_w_per_m_k": 0.98, "along_x_y_and_z_at_300_k_w_per_m_k": [0.918, 1.0, 1.02], "by_temperature_w_per_m_k": {"100 K": 0.422, "150 K": 0.636, "200 K": 0.791, "250 K": 0.902, "300 K": 0.98, "400 K": 1.08, "500 K": 1.13, "600 K": 1.17}}, "dielectric_response": {"method": "Perturbation theory in r²SCAN+rVV10 by our DFT code, on a shifted 2×2×2 mesh, with the ions' part from the harmonic modes at Γ. One soft mode can dominate that part in a cell.", "known_error": "These weren't themselves checked against measurements. In 356 oxide cells both constants were a median 2% above those of a method in VASP, whose static constant erred by about 25% against measured oxides. That one was 1.6 to 1.8 times too high for five of nine films with much La or Zr, and only 0.4 to 0.6 of the four highest measured constants, those of Nb₂O₅, SrTa₂O₆, LaLuO₃ and a bismuth borate.", "electronic_dielectric_constant": 5.61, "static_dielectric_constant": 30.4, "mean_born_charges_e": {"O": -2.71, "Pb": 3.45, "Ti": 5.26}}, "run_times": ["r²SCAN+rVV10 relaxation, perturbation theory with a field and Allen–Feldman sums in our DFT code (99 atoms): 553 s on 16 vCPUs (AMD EPYC)."]}